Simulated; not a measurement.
{"formula": "Ti3FePd12", "space_group": "P4/mmm", "property": "electric field gradients and quadrupole couplings", "method": {"name": "r²SCAN", "program": "our DFT code", "known_error": "In our tests on 74 crystals, none a known magnet or with a U, 83 quadrupole couplings lay typically 10% from the measured ones, but small ones can be far off, and in four salts with nearly degenerate d orbitals Fe's Mössbauer splittings were mostly 1.6 to 3 times too large."}, "notes": ["The gradients are for atoms at rest. Vzz is the tensor's principal value of largest size. A coupling is the size of eQVzz/h, for the isotope's tabulated quadrupole moment Q (Stone, IAEA, INDC(NDS)-0833, 2021). A site's number counts its element's sites in the structure's order.", "The gradients are those of the magnetic state, whose order, uneven filling of the orbitals or slight distortion can give a site a gradient or an asymmetry that the structure's symmetry forbids. Where it makes a site's atoms differ, the largest is given. An NQR line leaves out the hyperfine field of that order, which would split it.", "The remaining notes are on the crystal's structure and ground state.", "r²SCAN can give a metal moments that are too large, or that the real one lacks, and can choose the wrong order."], "caution": "Some of these results are doubtful; see the notes after them.", "structure": {"cell": {"a": 3.885, "c": 15.554}, "sites": [["Ti", "1a", 0, 0, 0], ["Ti", "2g", 0, 0, 0.2545], ["Fe", "1b", 0, 0, 0.5], ["Pd", "1c", 0.5, 0.5, 0], ["Pd", "1d", 0.5, 0.5, 0.5], ["Pd", "2h", 0.5, 0.5, 0.2494], ["Pd", "4i", 0, 0.5, 0.1246], ["Pd", "4i", 0, 0.5, 0.3741]], "relaxed_in": "r²SCAN", "starting_structure": "a calculated one from the Alexandria database"}, "values": {"sites": {"Ti1": {"Vzz_1e21_V_per_m2": 0.03}, "Ti2": {"Vzz_1e21_V_per_m2": 0.02}, "Fe": {"Vzz_1e21_V_per_m2": -0.22, "asymmetry": 0.08}, "Pd1": {"Vzz_1e21_V_per_m2": -7.93, "asymmetry": 0.0, "isotope": "105Pd", "quadrupole_coupling_size_MHz": 127, "highest_NQR_line_MHz": 38.0}, "Pd2": {"Vzz_1e21_V_per_m2": -5.32, "asymmetry": 0.09, "isotope": "105Pd", "quadrupole_coupling_size_MHz": 84.8, "highest_NQR_line_MHz": 25.4}, "Pd3": {"Vzz_1e21_V_per_m2": -8.5, "asymmetry": 0.02, "isotope": "105Pd", "quadrupole_coupling_size_MHz": 136, "highest_NQR_line_MHz": 40.7}, "Pd4": {"Vzz_1e21_V_per_m2": -7.98, "asymmetry": 0.02, "isotope": "105Pd", "quadrupole_coupling_size_MHz": 127, "highest_NQR_line_MHz": 38.2}, "Pd5": {"Vzz_1e21_V_per_m2": -7.21, "asymmetry": 0.08, "isotope": "105Pd", "quadrupole_coupling_size_MHz": 115, "highest_NQR_line_MHz": 34.5}}}, "ground_state": {"method": "r²SCAN", "program": "our DFT code", "energy_above_hull_meV_per_atom": 0, "magnetic_order": "antiferromagnetic"}, "notes_on_the_results": {"notes": ["At Ti1, a coarser mesh of k-points changes the gradient by 55%.", "At Ti2, a coarser mesh of k-points changes the gradient by 119%.", "The gradient at Pd1, Pd2, Pd3, Pd4 and Pd5 is what is left of large parts that cancel. In our repeats of gradients over 0.3 × 10²¹ V/m² that passed our other checks, our DFT code's and VASP's sizes differed by over a quarter at 3 of 36 sites of Pd and 12 of 55 of Pt.", "At Fe, Pd1, Pd2, Pd3, Pd4 and Pd5, a coarser mesh of k-points may change the gradient by up to a quarter, or by 0.04 × 10²¹ V/m² where it is small.", "At Ti1 the asymmetry comes out as 0.32, with Vzz at right angles to c, and 49Ti's coupling and highest NQR line as 0.164 and 0.035 MHz. Only Vzz is given as a value, and it shows only that the gradient is near zero, since in a metal so small a one may be mostly the k-mesh's noise.", "At Ti2 the asymmetry comes out as 0.56, with Vzz at right angles to c, and 49Ti's coupling and highest NQR line as 0.103 and 0.021 MHz. Only Vzz is given as a value, and it shows only that the gradient is near zero, since in a metal so small a one may be mostly the k-mesh's noise."]}, "run_times": {"this_property": ["Our DFT code, r²SCAN single point with electric field gradients, 2 runs (32 atoms, spin-polarised): 59 s (112 k-points) and 1.8 min (224 k-points) on 16 vCPUs (AMD EPYC)."]}}